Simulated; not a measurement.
{"formula": "MnZrNbO6", "space_group": "P4_2nm", "property": "a calculation that gave no result", "of": {"calculation": "magnetocrystalline anisotropy", "settings": {"functional": "r2SCAN", "self-consistent": false}}, "method": {"name": "magnetocrystalline anisotropy, for the crystal as relaxed in r²SCAN+U (U = 1.7 eV on Mn)", "program": "dft"}, "notes": ["The remaining notes are on the crystal's structure and ground state.", "In our tests on oxides, the gap in r²SCAN with a U missed measured ones by 0.5 eV on average, and was about as often too wide as too narrow.", "r²SCAN+U can choose the wrong magnetic order, or give one to a crystal that really has none."], "structure": {"cell": {"a": 4.797, "c": 9.214}, "sites": [["Mn", "2a", 0, 0, 0], ["Zr", "2a", 0, 0, 0.3322], ["Nb", "2a", 0, 0, 0.6651], ["O", "4c", 0.1869, 0.1869, 0.8386], ["O", "4c", 0.1896, 0.1896, 0.5119], ["O", "4c", 0.1986, 0.1986, 0.1613]], "relaxed_in": "r²SCAN+U (U = 1.7 eV on Mn)", "starting_structure": "a calculated one from the Alexandria database"}, "ground_state": {"method": "r²SCAN+U", "program": "dft", "energy_above_hull_meV_per_atom": 55, "magnetic_order": "antiferromagnetic"}, "notes_on_the_results": {"notes": ["The anisotropy is not settled, since the spins' response to spin–orbit coupling comes out unstable. An unstable response may be the method's fault, or the calculated collinear order may be no minimum."]}, "run_times": {"this_calculation": ["r²SCAN single point with force-theorem magnetic anisotropy, stopped by an error, 3 runs (36 atoms, 45 k-points, spin-polarised): 2.4 to 2.9 min each on 16 vCPUs (AMD EPYC), summing to 8.2 min."]}}